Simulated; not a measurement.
{"formula": "Ag2SiTeS4", "space_group": "P1", "property": "refractive index and optical absorption", "method": {"name": "r²SCAN+rVV10 by independent particles, moved to HSE06's gap, without excitons, local fields, phonons or spin–orbit coupling", "program": "dft", "known_error": "In our tests on 54 crystals with direct gaps over 1.2 eV, it missed the refractive index measured below the gap by 3% on average, while Abbe numbers were about a quarter too high, and absorption near the edge was often only half the measured."}, "notes": ["Local fields, which are strong in a molecule or a molecular ion, would lower the index most along its bonds, and can halve the birefringence. If p, d or f levels of Te form a band edge, spin–orbit coupling mixes them, which can shrink the spread between polarisations.", "The onsets share the error of HSE06's gap. In our tests on 80 compounds of Cu or Ag, HSE06 missed the measured gap by 0.35 eV on average, and was usually too narrow.", "Coordinates of k are in the reciprocal axes of the conventional cell.", "The remaining notes are on the crystal's structure and ground state.", "r²SCAN+rVV10 puts Cu's and Ag's filled d levels too high, so such a compound's gap is typically 0.6 to 1.1 eV too narrow, and can close."], "caution": "Some of these results are doubtful; see the notes after them.", "values": {"refractive_index_at_long_wavelengths": 3.06, "electronic_permittivity": 9.36, "refractive_index_at_589_nm": 4.09, "refractive_index_at_589_nm_by_polarisation": {"at 47° from b": 2.99, "at 37° from a": 4.11, "at 51° from b": 4.94}, "birefringence_at_long_wavelengths": 0.869, "birefringence_at_589_nm": 1.949, "abbe_number": null, "onset_of_direct_absorption_at_1_per_μm_eV": 2.0, "onset_above_band_gap_eV": 0.11, "onset_of_direct_absorption_at_10_per_μm_eV": 2.19, "direct_absorption_at_589_nm_per_μm": 4.9, "efficiency_of_an_ideal_solar_cell_0.5_μm_thick_by_direct_absorption_percent": 21.1}, "structure": {"cell": {"a": 5.889, "b": 6.099, "c": 6.339, "alpha": 107.43, "beta": 114.64, "gamma": 106.56}, "sites": [["Ag", "1a", 0, 0, 0], ["Ag", "1a", -0.0415, 0.314, 0.5721], ["Si", "1a", 0.3673, 0.8743, 0.6655], ["Te", "1a", 0.6121, 0.4493, 0.2135], ["S", "1a", 0.0026, -0.1126, 0.3839], ["S", "1a", 0.3082, 0.8227, 0.9568], ["S", "1a", 0.4356, 0.5498, 0.5313], ["S", "1a", 0.7343, 0.2305, 0.8412]], "relaxed_in": "r²SCAN+rVV10", "starting_structure": "a calculated one from the Alexandria database"}, "ground_state": {"method": "r²SCAN+rVV10", "program": "dft", "energy_above_hull_meV_per_atom": 59, "magnetic_order": "none"}, "notes_on_the_results": {"notes": ["Every transition is moved up by 0.55 eV, which makes the least direct gap 1.99 eV, as in HSE06. The band gap in HSE06 is 1.88 eV, and without phonons nothing is absorbed between the two.", "The transition across r²SCAN+rVV10's least direct gap, at the zone-boundary point k = (0, 0, 0.5), is allowed: its Kane energy 2|p|²/m is 1.40 eV, as a mean over polarisations.", "Some polarisation reaches 1 per μm at 1.99 eV, and at 2.16 eV all of them do, a spread of 0.17 eV. The first polarisation lies nearly perpendicular to the ac plane and the last at 9° from c, 78° apart.", "Up to 9 eV, the mean ε₂, smoothed, has peaks of 11 at 2.6 eV, 12 at 3.1 eV and 8.1 at 5.6 eV.", "Light of 589 nm lies above the direct gap, so the index there is the real part of a complex one, which we haven't tested and which can change fast with the wavelength. The mean index rises by 0.2991 from 656 to 486 nm, for an Abbe number of 10.4, which doesn't count, since the crystal absorbs at or near those wavelengths.", "Sunlight (AM1.5G) offers 17.4 mA/cm² above the band gap of 1.88 eV, of which a film 500 nm thick on a mirror, with no reflection at its front, absorbs 14.5 by direct transitions. With only the radiative loss of a perfect absorber with that gap, a film's efficiency would be 21.1%.", "Spin–orbit coupling, which is left out, narrows the band gap by 0.06 eV, but hardly changes the least direct one.", "The remaining notes are on the crystal's structure and ground state.", "The crystal's relaxation moved far from the starting structure."]}, "run_times": {"this_property": ["HSE06 single point with band energies (8 atoms, 100 k-points, bands at 11 k-points): 41 s on 16 vCPUs (AMD EPYC).", "r²SCAN+rVV10 single point with independent-particle optics, 2 runs (8 atoms, 5×5×5 k-mesh): 51 s (1 k-point for the optics, 13 empty bands) and 5.6 min (34 empty bands) on 4 vCPUs (AMD EPYC).", "Together these used 37 vCPU-minutes."]}}